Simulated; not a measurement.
{"formula": "BaInBi2", "space_group": "P4/mmm", "property": "orbital make-up of the electronic states", "method": {"name": "r²SCAN+rVV10, with Löwdin's projections of the states", "program": "our DFT code", "known_error": "In our tests on 61 crystals, our DFT code and VASP agreed within 0.05 eV on a centre and 1 point on a share nine times in ten, but another choice of orbitals often changes a share by 10 to 60% of itself, and typically moves a centre by 0.1 eV, or by 0.3 for an early metal's d and 0.7 for a metal's p."}, "notes": ["Our DFT code projects the states on free atoms' orbitals, made orthogonal by Löwdin's method, and our own script averages over energy, so counts and shares are approximate.", "A shell's centre is the mean energy of the middle 80% of its filled states, over all its element's atoms, and its marks are the means around their 10% and 90% points. Its count includes its share of the bonds, so a formally empty shell has one too.", "Energies are from the Fermi level, and states are counted down to −17 eV. A shell may have gaps between its marks, so its centre is a mean and needn't be a level. Weight in a distant band can pull a mark far out, and the centre too.", "Densities of states are of both spins, and are converged to about 5%, except beside narrow peaks and in dips. Those at the Fermi level are averaged over about 0.1 eV, so beside a steep edge they take in its tail.", "The rest of the states lies in shells that aren't named, such as most elements' outer s, or in no orbital, as between the atoms. Most metals' empty p shells aren't projected on, so their neighbours' counts and shares take in part of that weight.", "The empty d shell of Ba is projected on for the shares, and not for the counts.", "The d shell of Ba is wide enough to take in part of the neighbours' states, so its weight at the Fermi level can be too high.", "These states are calculated without spin–orbit coupling, which would split Ba 5p, Bi 6p and In 5p."], "caution": "The crystal's structure or ground state is in some doubt; see the notes after the results.", "structure": {"cell": {"a": 5.066, "c": 5.078}, "sites": [["Ba", "1a", 0, 0, 0], ["In", "1c", 0.5, 0.5, 0], ["Bi", "2e", 0, 0.5, 0.5]], "relaxed_in": "r²SCAN+rVV10", "starting_structure": "a calculated one from the Alexandria database"}, "values": {"filled_shells": {"Ba 5p": {"electrons_per_atom": 6.0, "centre_eV": -13.67, "lower_mark_eV": -13.9, "upper_mark_eV": -12.6}, "In 5s": {"electrons_per_atom": 1.7, "centre_eV": -4.71, "lower_mark_eV": -6.0, "upper_mark_eV": -1.0}, "In 5p": {"electrons_per_atom": 1.8, "centre_eV": null, "lower_mark_eV": null, "upper_mark_eV": -0.6}, "Bi 6s": {"electrons_per_atom": 1.8, "centre_eV": -10.61, "lower_mark_eV": -11.9, "upper_mark_eV": -7.6}, "Bi 6p": {"electrons_per_atom": 3.5, "centre_eV": -2.17, "lower_mark_eV": -5.2, "upper_mark_eV": -0.6}}, "states_at_the_fermi_level_per_eV_per_atom": 0.41, "mean_states_per_eV_per_atom_in_ranges_from_the_fermi_level": {"−1.5 to 0 eV": 0.53, "−0.3 to 0 eV": 0.46, "0 to 0.3 eV": 0.4, "0 to 1.5 eV": 0.51}, "shares_at_the_fermi_level_percent": {"Bi 6p": 58, "Ba 5d": 16, "In 5p": 14, "In 5s": 6, "Bi 6s": 3, "the rest": 4}, "states_at_the_fermi_level_per_eV_per_atom_of_its_element": {"Ba 5d": 0.26, "In 5s": 0.094, "In 5p": 0.22, "Bi 6s": 0.027, "Bi 6p": 0.48}}, "ground_state": {"method": "r²SCAN+rVV10", "program": "our DFT code", "energy_above_hull_meV_per_atom": 88, "magnetic_order": "none"}, "notes_on_the_results": {"notes": ["Part of In 5p lies far down, among the s bands, which pull its lower mark down to −11.5 eV, and can pull its centre too, which comes out at −2.90 eV, so neither is given as a value.", "Within 1.5 eV of the Fermi level the density of states, per eV and atom and averaged over about 0.1 eV, is highest (0.72) at −0.95 eV. Within 1.5 eV of the Fermi level it is lowest (0.38) at +0.10 eV.", "The remaining notes are on the crystal's structure and ground state.", "Another structure of this formula, one from Alexandria in space group C2/c, lies 46 meV per atom below the crystal."]}, "run_times": {"this_property": ["Our DFT code, r²SCAN+rVV10 single point with density of states, 2 runs (4 atoms, 7×7×7 k-mesh, 13×13×13 k-mesh for the density of states): 33 to 39 s each on 4 vCPUs (Intel Xeon).", "Of these, the runs added for the analysis of the shells (methods run: r²SCAN+rVV10) used 2.6 vCPU-minutes.", "Of these, the runs added for the analysis of the Fermi level (methods run: r²SCAN+rVV10) used 2.2 vCPU-minutes.", "A calculation may also rest on runs that weren't added for it."]}}